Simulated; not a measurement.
{"formula": "Nb2Si", "space_group": "Pnma", "property": "surface energy and work function", "of": {"face": "(2 1 0)", "termination": "Si, with Nb at 0.20 Å beneath it as cut"}, "method": {"name": "r²SCAN on a slab", "program": "dft", "known_error": "In our r²SCAN tests, work functions were 0.2 eV too low on average and up to 0.7 (37 faces of 16 crystals), and five elements' mean surface energies within 21% of measurement; compounds' are untested."}, "notes": ["The surface stress is rough: in our test on one face of a metal, it went from 0.8 to 1.9 N/m with the mesh and the thickness.", "The cut breaks 29.5 Nb–Nb (2.77 to 3.50 Å) and 19.7 Nb–Si (2.56 to 2.75 Å) bonds per nm², for the two new faces together.", "The slab is bare and stoichiometric. A learned potential (PET-OMat) chose its cut and starting positions, from which r²SCAN relaxed it. A reconstruction may have been missed, and no other thickness was tried."], "structure": {"cell": {"a": 6.756, "b": 3.504, "c": 8.362}, "sites": [["Nb", "4c", 0.0428, 0.25, 0.1702], ["Nb", "4c", 0.1383, 0.25, 0.5625], ["Si", "4c", 0.2487, 0.25, 0.8596]], "relaxed_in": "r²SCAN", "starting_structure": "a calculated one from the Open Quantum Materials Database", "slab": {"atoms": 60, "thickness_A": 12.2, "surface_cell": {"a": 8.36, "b": 9.73, "gamma": 90.0}}}, "values": {"surface_energy_J_per_m2": 2.28, "work_function_eV": 4.33, "tensile_surface_stress_averaged_over_directions_N_per_m": 2.8, "outer_atoms_move_out_from_slab_middle_A": {"Si": 0.03}}, "ground_state": {"method": "r²SCAN", "program": "dft", "energy_above_hull_meV_per_atom": 10, "magnetic_order": "none"}, "run_times": {"this_property": ["The learned potential PET-OMat, first guess at the structure, which DFT may not use (12 atoms): 14 s on 4 vCPUs (AMD EPYC).", "The learned potential PET-OMat, screening and relaxations of candidate slabs, 3 runs (at most 112 atoms): from 31 s (1 face) to 3.1 min (14 faces) on 16 vCPUs (AMD EPYC), summing to 4.3 min.", "r²SCAN relaxation in a fixed cell, 4 runs (cell with vacuum): from 19 s (24 atoms, 55 k-points, 6 steps) to 77 s (60 atoms, 20 k-points, 6 steps) on 16 vCPUs (AMD EPYC), summing to 2.8 min.", "r²SCAN single point, 7 runs: from 15 s (12 atoms, 1,120 k-points) to 70 s (60 atoms, 42 k-points, cell with vacuum) on 16 vCPUs (AMD EPYC), summing to 3.5 min.", "Together these used 2.8 vCPU-hours.", "These runs were for 4 cuts of its faces together."]}}